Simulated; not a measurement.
{"formula": "Cs2SrUSe4", "space_group": "P2/m", "property": "relaxed structure and formation energy", "method": {"name": "r²SCAN+rVV10", "program": "dft", "known_error": "On compounds of Pa to Cm in our tests, with or without rVV10, it missed over 50 measured formation enthalpies by 0.07 to 0.08 eV per atom and 147 volumes by 2.2% on average. Its competing phases and elements may have used any of our builds. Put on one zero, their energies agreed within 0.13 meV per atom in nine of ten, but about one magnetic run in fifty ended in another state."}, "notes": ["A learned potential took the relaxation's first steps, and DFT finished it. No distortion of lower symmetry was looked for, except any that an order of spins or orbitals brings, so the crystal may be unstable against one.", "The values with spin–orbit coupling rest on a further run, with no atom moved and the spins started along c. All the others leave it out. With Pa to Cm we haven't tested the coupling's effect on the formation energy against measurement, and it can differ much between functionals and between programs.", "The hull is built from a list of measured and predicted phases of these elements, in the same method. Most of those were relaxed by a learned potential and then loosely by DFT, which in a few left the potential's cell as it was.", "In our tests the cohesive energies of Th to Cm missed by up to 1 eV per atom.", "A label such as Cs1 counts that element's sites, in the structure's order.", "The formation energy is relative to bcc Cs, fcc Sr (ferromagnetic in r²SCAN+rVV10, unlike the real metal; the moments lower that metal by about 8 meV per Sr atom), α-U and trigonal Se.", "Our list of phases has no other structure of this formula, so none was compared.", "A partly filled 5f shell has several states in r²SCAN, and a calculation can end in one that is up to 0.1 eV per atom above the lowest, with another gap and another ranking of the magnetic orders.", "The moments on uranium are the spins alone, without the orbital moment, which opposes the spin and is usually as large or larger. The real moments on uranium, and their order, may be quite different, or they may vanish.", "Uranium has no stable isotope, so this crystal is radioactive.", "Its gap is called direct or indirect in the zone of the magnetic cell, which is twice as large as the crystal's primitive cell and folds its bands. r²SCAN puts the filled 5f levels of uranium too high and the empty ones too low, so the real gap may be much wider than r²SCAN's.", "r²SCAN+rVV10 can choose the wrong magnetic order, or give one to a crystal that really has none."], "structure": {"cell": {"a": 7.608, "b": 4.398, "c": 8.66, "beta": 106.87}, "sites": [["Cs", "1a", 0, 0, 0], ["Cs", "1e", 0.5, 0.5, 0], ["Sr", "1f", 0, 0.5, 0.5], ["U", "1g", 0.5, 0, 0.5], ["Se", "2m", 0.2581, 0, 0.691], ["Se", "2n", 0.2894, 0.5, 0.3118]], "relaxed_in": "r²SCAN+rVV10", "before_relaxation": {"source": "a calculated one from the Alexandria database", "space_group": "P2/m", "cell": {"a": 7.726, "b": 4.425, "c": 8.73, "beta": 106.87}, "sites": [["Cs", "1a", 0, 0, 0], ["Cs", "1e", 0.5, 0.5, 0], ["Sr", "1f", 0, 0.5, 0.5], ["U", "1g", 0.5, 0, 0.5], ["Se", "2m", 0.2586, 0, 0.6894], ["Se", "2n", 0.2931, 0.5, 0.315]]}}, "values": {"formation_energy_eV_per_atom": -1.791, "energy_above_hull_meV_per_atom": 0, "cohesive_energy_eV_per_atom": 4.33, "band_gap_eV": 0.62, "gap_is_direct": false, "least_direct_gap_eV": 0.83, "density_g_per_cm3": 5.43, "volume_Å3_per_atom": 34.66, "magnetic_order": "antiferromagnetic", "kind_of_order_is_decided_in_this_method": true, "net_moment_μB_per_formula_unit": 0.0, "formation_energy_with_spin_orbit_eV_per_atom": -1.792, "band_gap_with_spin_orbit_eV": 0.6, "dimensions_of_bonding": 3, "is_polar": false, "nearest_neighbours_Å": {"U–Se": 2.81, "Sr–Se": 3.09, "Cs–Se": 3.52}, "neighbours": {"Cs1": "6 Se (4 at 3.68 and 2 at 3.75 Å) [CsSe₆ octahedron, angles 73 to 107°]", "Cs2": "6 Se (2 at 3.52 and 4 at 3.54 Å)", "Sr": "6 Se (4 at 3.09 and 2 at 3.10 Å) [SrSe₆ octahedron, angles 81 to 99°]", "U": "6 Se (2 at 2.81 and 4 at 2.92 Å) [USe₆ octahedron, angles 82 to 98°]", "Se1": "1 U at 2.81 Å, 2 Sr at 3.09 Å and 3 Cs (2 at 3.54 and 1 at 3.75 Å)", "Se2": "2 U at 2.92 Å, 1 Sr at 3.10 Å and 3 Cs (1 at 3.52 and 2 at 3.68 Å)"}, "lowest_mixture_of_other_formulas": [{"formula": "Cs3Sr2USe6", "space_group": "C2/m", "share_of_atoms": 0.75, "formation_energy_eV_per_atom": -1.823, "structure_is_from": "Alexandria"}, {"formula": "CsUSe2", "space_group": "P6_3/mmc", "share_of_atoms": 0.25, "formation_energy_eV_per_atom": -1.624, "structure_is_from": "Alexandria"}], "energy_above_that_mixture_meV_per_atom": -18}, "notes_on_the_results": {"notes": ["Through its 6 Se, Sr shares edges with 2 Sr and 4 U. Through its 6 Se, U shares edges with 4 Sr and 2 U. That count leaves out Cs.", "The relaxed crystal is itself among the listed phases, one from Alexandria."]}, "run_times": {"relaxation_and_ground_state": ["The learned potential PET-OMat, first guess at the structure, which DFT may not use (8 atoms): 9 s on 4 vCPUs (AMD EPYC).", "r²SCAN+rVV10 single point, 7 runs (8 atoms): from 7 s (48 k-points, light settings) to 38 s (48 k-points, spin-polarised, light settings) on 4 vCPUs, summing to 2.8 min.", "r²SCAN+rVV10 single point, 12 runs (spin-polarised): from 11 s (16 atoms, 24 k-points, light settings) to 43 s (16 atoms, 72 k-points) on 16 vCPUs (Intel Xeon), summing to 4.3 min.", "r²SCAN+rVV10 relaxation (8 atoms, 140 k-points, spin-polarised, 5 steps): 3.1 min on 16 vCPUs (Intel Xeon).", "r²SCAN+rVV10 single point with band energies, 3 runs (16 atoms, spin-polarised): from 26 s (24 k-points, bands at 12 k-points) to 94 s (72 k-points, bands at 100 k-points) on 16 vCPUs (Intel Xeon), summing to 3.0 min.", "r²SCAN+rVV10+SOC single point with band energies (16 atoms, 24 k-points, bands at 12 k-points): 1.8 min on 16 vCPUs (Intel Xeon).", "Together these used 3.5 vCPU-hours."]}}